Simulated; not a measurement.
{"formula": "Y3Ga5O12", "space_group": "Ia-3d", "property": "the electronic and static permittivities, Born charges and optical vibrations at Γ", "method": {"name": "the dielectric response, starting from the crystal as relaxed in revPBE+D3", "program": "our DFT code", "run_in": "revPBE+D3", "as_run": ["Our DFT code calculated the response to a field and the vibrations at Γ by perturbation theory in revPBE+D3, for the relaxed crystal."], "by_quantity": ["birefringence: revPBE+D3, of the electrons alone, at long wavelengths; in size", "refractive index: revPBE+D3, of the electrons alone, at long wavelengths"], "in_general": "Perturbation theory gives the electronic permittivity and, except in most magnets, the Born charges. Where it can't take the ground state's functional, another stands in. Harmonic vibrations give the ions' part. Against measurements, r²SCAN's electronic permittivity was typically 5% off (HSE06's 2%), at worst 31% high or 66% low, and the top frequency 3%. Across 120 crystals, r²SCAN's static permittivity was typically 4% off below 20, and 21% above. Our DFT code gives the electrons' response and force constants. A repeat uses VASP. Our own scripts take slopes where runs give only forces or Berry phases, impose symmetry and sum rules, find the modes, and apply Gonze and Lee's formulas."}, "notes": ["Our DFT code calculated the response to a field and the vibrations at Γ by perturbation theory in revPBE+D3, for the relaxed crystal."], "values": {"electronic_permittivity": 4.14, "static_permittivity": 13.5, "refractive_index": 2.034, "birefringence": 0, "lowest_optical_vibration_at_Γ_in_cm⁻¹": 100, "highest_vibration_at_Γ_without_the_longitudinal_shift_in_cm⁻¹": 723, "highest_vibration_at_Γ_with_the_longitudinal_shift_in_cm⁻¹": 723}, "structure": {"cell": {"a": 12.34}, "sites": [["Y", "24c", 0.125, 0, 0.25], ["Ga", "16a", 0, 0, 0], ["Ga", "24d", 0.375, 0, 0.25], ["O", "96h", 0.0271, 0.0565, 0.6502]], "relaxed_in": "revPBE+D3", "starting_structure": "a measured one from the Crystallography Open Database"}, "notes_on_the_results": {"notes": ["Electronic permittivity ε∞, with the ions held: 4.14. Well below the gap and above the vibrations, the mean gives a refractive index of 2.034.", "Born charges in e, as means over directions: Y +3.81, Ga1 +3.35, Ga2 +2.78 (principal values +2.59, +2.59 and +3.16), O −2.21 (principal values −2.55, −2.07 and −2.00).", "Static permittivity, with the ions free and the cell held: 13.5. Of the 9.39 that the ions add to the mean, 3.47 comes from the vibration at 310 cm⁻¹ (kinetic energy 42% O, 31% Ga and 27% Y), 1.58 from that at 359 cm⁻¹ (59% O and 39% Ga) and 0.81 from that at 248 cm⁻¹ (76% Ga, 13% O and 11% Y). The lowest vibration that adds 0.1 or more is at 105 cm⁻¹ (75% Ga and 18% O), and adds 0.19. The polar vibrations' mean frequency, weighted by what each adds and taken over inverse squares, is 256 cm⁻¹.", "Optical vibrations at Γ, without the longitudinal shift, run from 100 to 723 cm⁻¹, and number 237. The lowest one's kinetic energy is 63% Y, 25% Ga and 13% O, and the highest one's 89% O and 10% Ga. With the field that a long polar wave brings, the polar vibrations reach 692 cm⁻¹ at most, so the highest frequency is still the 723 of one that isn't polar."]}, "run_times": {"this_calculation": ["Our DFT code, revPBE+D3 DFPT Γ-point phonons, permittivity and Born charges with their ground state (80 atoms, 3×3×3 k-mesh, 4×4×4 k-mesh for the field's response in a reduced basis): 19 min on 32 vCPUs (AMD EPYC)."]}}